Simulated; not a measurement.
{"material": "LaIr5", "space_group": "P6/mmm (191)", "method": "Plane-wave PAW DFT in our DFT code, on a perfect, fully ordered crystal, which may really be disordered, or stable only at another pressure or temperature. The main method, r²SCAN, relaxed it at 0 K within its space group, and searched its primitive cell for a lower electronic or magnetic state. Its Fermi surface is in r²SCAN, PBEsol, LAK (the meta-GGA of Lebeda, Aschebrock and Kümmel), HSE06 and r²SCAN with spin–orbit coupling, all from that structure and any moments, with no further search. Spin–orbit coupling is left out unless it's named. The interpolated bands were cut into sheets at a row of energies, for a thermal mean at 295 K, and Chambers's formula was summed over the electrons' semiclassical orbits on them, without magnetic breakdown. Except in any section on phonons, the scattering isn't calculated. Every state is assumed to have either the same mean free path λ or the same relaxation time, whose size then cancels from the weak-field Hall coefficient. In r²SCAN, PBEsol, LAK, HSE06 and r²SCAN with spin–orbit coupling the sheets are the program's coarser ones, since the run with the usual ones failed. The Hall tensors for assumed scattering in r²SCAN, PBEsol, LAK, HSE06 and r²SCAN with spin–orbit coupling, at 295 K, and any bands' parts of them, come instead from further runs, in which our own code summed the weak-field limit of Chambers's formula over the sheets' triangles, with no orbits. Those sheets were cut at the usual accuracy, though in LAK, HSE06 and r²SCAN with spin–orbit coupling without the program's optional refinement.", "definitions": "The Hall tensor R is that of E = (R B) × J, and is negative for electrons. Its mean is a third of its trace. The Hall density is 1/|eR|, from that mean, and counts the carriers only for a single round pocket. ρλ is the resistivity times an equal path, and its mean is that of the mean conductivity. The Hall mobility is the size of the mean R over the mean resistivity, so in an anisotropic metal it mixes directions. It's left out where the anisotropy is extreme, or puts it above the mobility for every choice of axes. The ballistic conductance is per area of the named plane. x lies along a, y in the plane of a and b, and z at right angles to both.", "tests": "Our tests, as shares of a Hall tensor's largest component (or of 0.5e-10 m³/C, if that is more), for assumed scattering: in the main method, finer meshes and sheets moved about 4,000 metals' tensors at 0 K by a median 0.3%, about one in 100 by over 10%, and the worst by 56%. Our own sum over the triangles stands in for the orbits where the usual sheets failed, where ρλ differs over tenfold between directions, or where the tensors at 0 and 295 K lie very far apart. In PBEsol, VASP with BoltzTraP2 repeated 131 cells of up to 8 atoms within a median 2.5% for equal paths and 5% for equal times, though a tenth were over about 20% off, and the worst 73%. The finer settings moved the mean transverse magnetoresistance at 100 T nm by a median 0.3% of itself and up to 20%, where it's over 0.001%. HSE06's k-mesh is twice as coarse as the others', and neither it nor the phonons' meshes were tested.", "lab_check": "Our Hall coefficients missed their lab check, which was fixed beforehand for equal paths. In 15 nonmagnetic compounds at room temperature, two of them silicides and none an aluminide, the main method's differed from the measured ones by a median 59%, with one sign wrong, and 5 of 14 elements' signs were wrong too. For equal times the compounds' differed by 57%, with no sign wrong. With the phonons' own scattering they differed by 39%, with no sign wrong, in the 14 that gave a value. Most of the measurements are of films or were read off figures, and three doubtful ones were left out. Other studies of three of our worst misses, which we looked for only afterwards, differ from those used by up to tenfold and lie nearer to ours, so these figures may overstate our errors up to twofold.", "series": ["The Ir–La system: Hall coefficients", "Crystals in P6/mmm with 1 La and 2+3 X in the primitive cell: Hall coefficients"], "doubts": ["Some of these results are doubtful; see the notes after them."], "with_the_phonons'_scattering": "Its phonons weren't calculated, so its stability is unchecked too.", "Hall_coefficient_at_295_K_for_assumed_scattering_1e-10_m3_C": {"r²SCAN": {"equal_mean_free_paths": {"field along a": 1.21, "field along c": 1.96, "mean": 1.46}, "equal_relaxation_times": {"field along a": 2.0, "field along c": 3.21, "mean": 2.4}}, "PBEsol": {"equal_mean_free_paths": {"field along a": 1.27, "field along c": 1.87, "mean": 1.47}, "equal_relaxation_times": {"field along a": 2.36, "field along c": 3.52, "mean": 2.75}}, "LAK": {"equal_mean_free_paths": {"field along a": 1.16, "field along c": 2.24, "mean": 1.52}, "equal_relaxation_times": {"field along a": 2.01, "field along c": 3.43, "mean": 2.48}}, "HSE06": {"equal_mean_free_paths": {"field along a": 0.72, "field along c": 1.35, "mean": 0.929}, "equal_relaxation_times": {"field along a": 1.52, "field along c": 2.76, "mean": 1.93}}, "r²SCAN with spin–orbit coupling": {"equal_mean_free_paths": {"field along a": 1.25, "field along c": 3.5, "mean": 2.0}, "equal_relaxation_times": {"field along a": 3.73, "field along c": 7.19, "mean": 4.89}}}, "its_mean_for_equal_paths": {"sign": "All 5 methods with a value have it positive, though they share that assumption.", "range_across_methods_1e-10_m3_C": 1.07, "as_percent_of_their_mean_size": 73.0}, "from_that_mean": {"r²SCAN": {"sign": "as of holes", "Hall_density_1e22_per_cm3": 4.28, "Hall_density_per_atom": 0.761, "Hall_mobility_for_each_nm_of_path_cm2_V_s": 1.91}, "PBEsol": {"sign": "as of holes", "Hall_density_1e22_per_cm3": 4.25, "Hall_density_per_atom": 0.756, "Hall_mobility_for_each_nm_of_path_cm2_V_s": 1.91}, "LAK": {"sign": "as of holes", "Hall_density_1e22_per_cm3": 4.1, "Hall_density_per_atom": 0.731, "Hall_mobility_for_each_nm_of_path_cm2_V_s": 1.95}, "HSE06": {"sign": "as of holes", "Hall_density_1e22_per_cm3": 6.72, "Hall_density_per_atom": 1.2, "Hall_mobility_for_each_nm_of_path_cm2_V_s": 1.2}, "r²SCAN with spin–orbit coupling": {"sign": "as of holes", "Hall_density_1e22_per_cm3": 3.11, "Hall_density_per_atom": 0.554, "Hall_mobility_for_each_nm_of_path_cm2_V_s": 1.93}}, "by_band_in_r²SCAN_for_equal_paths": {"about": "The bands near the Fermi level, upwards in energy, but for those with next to no part. Two that a screw axis sticks together on a face of the zone count as one.", "bands": [{"percent_of_the_conductivity": 0.4, "part_of_the_mean_Hall_coefficient_1e-10_m3_C": 0.074}, {"percent_of_the_conductivity": 9.3, "part_of_the_mean_Hall_coefficient_1e-10_m3_C": 0.785}, {"percent_of_the_conductivity": 50.3, "part_of_the_mean_Hall_coefficient_1e-10_m3_C": 1.81}, {"percent_of_the_conductivity": 28.0, "part_of_the_mean_Hall_coefficient_1e-10_m3_C": -0.722}, {"percent_of_the_conductivity": 12.0, "part_of_the_mean_Hall_coefficient_1e-10_m3_C": -0.486}]}, "magnetoresistance": {"about": "The rise of the resistivity in a field, in % and to no finer than 0.001, for equal paths. It depends only on the field times the path. A mean is over fields and currents along x, y and z. These values have no lab check.", "transverse_mean": {"r²SCAN": {"100 T nm": 3.2, "1000 T nm": 70.0}, "PBEsol": {"100 T nm": 3.3, "1000 T nm": 72.0}, "LAK": {"100 T nm": 3.1, "1000 T nm": 69.0}, "HSE06": {"100 T nm": 3.0, "1000 T nm": 64.0}, "r²SCAN with spin–orbit coupling": {"100 T nm": 2.1, "1000 T nm": 53.0}}, "longitudinal_mean": {"r²SCAN": {"100 T nm": 1.6, "1000 T nm": 23.0}, "PBEsol": {"100 T nm": 1.6, "1000 T nm": 24.0}, "LAK": {"100 T nm": 1.5, "1000 T nm": 22.0}, "HSE06": {"100 T nm": 1.4, "1000 T nm": 24.0}, "r²SCAN with spin–orbit coupling": {"100 T nm": 0.99, "1000 T nm": 21.0}}, "in_r²SCAN_at_100_T_nm": {"field along x": {"current along x": 1.9, "current along y": 4.0, "current along z": 3.6}, "field along y": {"current along x": 4.0, "current along y": 1.9, "current along z": 3.7}, "field along z": {"current along x": 2.1, "current along y": 2.1, "current along z": 0.87}}}, "Fermi_surface": {"r²SCAN": {"rho_lambda_1e-16_ohm_m2": {"along a": 9.34, "along c": 5.58, "mean": 7.63}, "mean_speed_1e5_m_s": 4.36, "ballistic_conductance_1e15_S_m2": {"(0001)": 1.13, "(10-10)": 0.823, "(11-20)": 0.845, "(10-11)": 1.07}}, "PBEsol": {"rho_lambda_1e-16_ohm_m2": {"along a": 9.4, "along c": 5.63, "mean": 7.69}, "mean_speed_1e5_m_s": 4.09, "ballistic_conductance_1e15_S_m2": {"(0001)": 1.13, "(10-10)": 0.819, "(11-20)": 0.84, "(10-11)": 1.06}}, "LAK": {"rho_lambda_1e-16_ohm_m2": {"along a": 9.58, "along c": 5.69, "mean": 7.8}, "mean_speed_1e5_m_s": 4.4, "ballistic_conductance_1e15_S_m2": {"(0001)": 1.11, "(10-10)": 0.803, "(11-20)": 0.825, "(10-11)": 1.05}}, "HSE06": {"rho_lambda_1e-16_ohm_m2": {"along a": 9.3, "along c": 5.75, "mean": 7.72}, "mean_speed_1e5_m_s": 5.53, "ballistic_conductance_1e15_S_m2": {"(0001)": 1.1, "(10-10)": 0.818, "(11-20)": 0.847, "(10-11)": 1.05}}, "r²SCAN with spin–orbit coupling": {"rho_lambda_1e-16_ohm_m2": {"along a": 14.0, "along c": 6.83, "mean": 10.4}, "mean_speed_1e5_m_s": 3.18, "ballistic_conductance_1e15_S_m2": {"(0001)": 0.921, "(10-10)": 0.583, "(11-20)": 0.591, "(10-11)": 0.806}}}, "at_0_K": {"Hall_coefficient_1e-10_m3_C": {"r²SCAN": {"equal_mean_free_paths": {"field along a": 1.59, "field along c": 2.07, "mean": 1.75}, "equal_relaxation_times": {"field along a": 2.16, "field along c": 3.19, "mean": 2.5}}}, "largest_change_of_a_component_with_finer_meshes_and_sheets_in_r²SCAN": {"equal_mean_free_paths": {"1e-10_m3_C": 0.004, "percent_of_the_largest_component": 0.2}, "equal_relaxation_times": {"1e-10_m3_C": 0.008, "percent_of_the_largest_component": 0.3}}}, "copper_calculated_likewise": {"Hall_coefficient_at_295_K_1e-10_m3_C": {"with_the_phonons'_scattering": {"r²SCAN": -0.399, "PBEsol": -0.389, "RPBE": -0.477}, "equal_mean_free_paths": {"r²SCAN": -0.357, "PBEsol": -0.358, "LAK": -0.35, "HSE06": -0.375}, "equal_relaxation_times": {"r²SCAN": -0.452, "PBEsol": -0.453, "LAK": -0.444, "HSE06": -0.472}}, "transverse_magnetoresistance_at_100_T_nm_percent": {"r²SCAN": 0.027, "PBEsol": 0.027, "LAK": 0.027, "HSE06": 0.028}}, "structure_in_r²SCAN": {"conventional_cell": {"lengths_A": [5.353, 5.353, 4.3043], "angles_deg": [90.0, 90.0, 120.0]}, "primitive_vectors_A": [[5.353, 0.0, 0.0], [-2.6765, 4.6359, 0.0], [0.0, 0.0, 4.3043]], "fractional_sites": [["La", 0.0, 0.0, 0.0], ["Ir", 0.3333, 0.6667, 0.0], ["Ir", 0.6667, 0.3333, 0.0], ["Ir", 0.5, 0.0, 0.5], ["Ir", 0.0, 0.5, 0.5], ["Ir", 0.5, 0.5, 0.5]]}, "notes_on_the_results": {"doubts": ["In HSE06 the program warned of a possible lower state, with a gap or unpaired spins, though true metals can get that warning too. None was searched for."]}, "run_times": ["r²SCAN relaxation of the crystal, with a search for lower electronic states, in our DFT code (6 atoms): 67 s on 32 vCPUs (AMD EPYC).", "r²SCAN Fermi sheets at 295 K, with their orbits in a magnetic field, in our DFT code, in which at least one calculation stopped for want of memory: 60 s on 16 vCPUs (AMD EPYC).", "r²SCAN Fermi sheets at 295 K, with their orbits in a magnetic field, in our DFT code (6 atoms): 314 s on 16 vCPUs (Intel Xeon).", "r²SCAN Fermi sheets at 0 K, with their orbits in a magnetic field, in our DFT code, 2 runs (6 atoms): 35 to 211 s each on 16 vCPUs (AMD EPYC, Intel Xeon).", "PBEsol Fermi sheets at 295 K, with their orbits in a magnetic field, in our DFT code, in which at least one calculation stopped for want of memory: 35 s on 16 vCPUs (AMD EPYC).", "PBEsol Fermi sheets at 295 K, with their orbits in a magnetic field, in our DFT code (6 atoms): 107 s on 16 vCPUs (AMD EPYC).", "LAK Fermi sheets at 295 K, with their orbits in a magnetic field, in our DFT code, in which at least one calculation stopped for want of memory: 43 s on 16 vCPUs (Intel Xeon).", "LAK Fermi sheets at 295 K, with their orbits in a magnetic field, in our DFT code (6 atoms): 90 s on 16 vCPUs (AMD EPYC).", "HSE06 Fermi sheets at 295 K, with their orbits in a magnetic field, in our DFT code, in which at least one calculation stopped for want of memory: 123 s on 16 vCPUs (Intel Xeon).", "HSE06 Fermi sheets at 295 K, with their orbits in a magnetic field, in our DFT code (6 atoms): 86 s on 16 vCPUs (Intel Xeon).", "r²SCAN with spin–orbit coupling Fermi sheets at 295 K, with their orbits in a magnetic field, in our DFT code, in which at least one calculation stopped for want of memory: 536 s on 16 vCPUs (Intel Xeon).", "r²SCAN with spin–orbit coupling Fermi sheets at 295 K, with their orbits in a magnetic field, in our DFT code (6 atoms): 80 s on 16 vCPUs (AMD EPYC).", "r²SCAN Fermi sheets at 295 K, for the sum over their triangles, in our DFT code (6 atoms): 350 s on 16 vCPUs (AMD EPYC).", "PBEsol Fermi sheets at 295 K, for the sum over their triangles, in our DFT code, 2 runs (6 atoms): 53 to 613 s each on 16 vCPUs (AMD EPYC, Intel Xeon).", "LAK Fermi sheets at 295 K, for the sum over their triangles, in our DFT code (6 atoms): 37 s on 16 vCPUs (AMD EPYC).", "HSE06 Fermi sheets at 295 K, for the sum over their triangles, in our DFT code (6 atoms): 50 s on 16 vCPUs (AMD EPYC).", "r²SCAN with spin–orbit coupling Fermi sheets at 295 K, for the sum over their triangles, in our DFT code (6 atoms): 186 s on 16 vCPUs (Intel Xeon)."]}